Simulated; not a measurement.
{"formula": "WS8Cl6", "space_group": "P-1", "property": "band gap under pressure", "method": {"name": "r²SCAN+rVV10, from cells of slightly less and more volume with the shape and atoms relaxed, at 0 K", "program": "dft", "known_error": "In our tests of r²SCAN on nine mostly stiff crystals without moments, the gap's dE/d ln V was on average 1.0 eV from the measured one and its dE/dP 7 meV per GPa, though a soft crystal's error per GPa can be many times that."}, "notes": ["Its molecules, chains or layers are only weakly bound to one another, so the modulus, and any slope per GPa, is rough.", "The slopes leave out spin–orbit coupling, which can change them."], "caution": "Some of these results are doubtful; see the notes after them.", "values": {"gap_slope_with_pressure_meV_per_GPa": -45.2, "gap_slope_with_log_volume_eV": 0.53, "least_direct_gap_slope_with_log_volume_eV": 0.51, "hydrostatic_bulk_modulus_GPa": 11.7}, "structure": {"cell": {"a": 7.902, "b": 7.916, "c": 12.386, "alpha": 97.28, "beta": 101.25, "gamma": 90.04}, "sites": [["W", "2i", 0.213, 0.2238, 0.3933], ["S", "2i", 0.0572, 0.2429, 0.8334], ["S", "2i", 0.1211, 0.4909, 0.9009], ["S", "2i", 0.2295, 0.0852, 0.9148], ["S", "2i", 0.2623, 0.5982, 0.8031], ["S", "2i", 0.37, 0.8143, 0.1104], ["S", "2i", 0.3771, 0.6162, 0.2042], ["S", "2i", 0.4198, 0.0266, 0.8252], ["S", "2i", 0.4808, 0.41, 0.1256], ["Cl", "2i", 0.065, 0.8668, 0.6114], ["Cl", "2i", 0.1253, 0.5007, 0.3935], ["Cl", "2i", 0.1589, 0.1879, 0.2028], ["Cl", "2i", 0.2609, 0.2574, 0.5827], ["Cl", "2i", 0.3042, 0.9481, 0.3929], ["Cl", "2i", 0.4914, 0.3141, 0.3984]], "relaxed_in": "r²SCAN+rVV10", "starting_structure": "a measured one from the Crystallography Open Database"}, "ground_state": {"method": "r²SCAN+rVV10", "program": "dft", "energy_above_hull_meV_per_atom": 0, "band_gap_eV": 0.66, "band_gap_with_spin_orbit_eV": 0.58, "magnetic_order": "none"}, "notes_on_the_results": {"notes": ["With 2% less and more volume (steps of 0.02 in ln V), and the shape and atoms relaxed, the pressure changes by +0.26 and −0.21 GPa, which is a bulk modulus of 11.7 GPa. Each 1% of volume changes a by 0.26%, b by 0.24% and c by 0.48%, and the angles too.", "The r²SCAN+rVV10 gap changes by −10 meV when squeezed and by +11 meV when stretched, so dE/d ln V is 0.53 eV and dE/dP is −45.2 meV per GPa.", "The gap stays direct, so the least direct gap has nearly the same slope.", "A slope of under 1 eV in the volume is within the method's error, so even its sign is unsure.", "The remaining notes are on the crystal's structure and ground state.", "In our tests on crystals of molecules, so narrow a gap in r²SCAN+rVV10 was typically 25 to 40% narrower than HSE06's."]}, "run_times": {"this_property": ["r²SCAN+rVV10 relaxation in a fixed cell, 11 runs (30 atoms, 60 k-points): from 47 s (3 steps) to 2.6 min (5 steps) on 16 vCPUs (Intel Xeon), summing to 16 min.", "r²SCAN+rVV10 single point with band energies, 3 runs (30 atoms, 36 k-points, bands at 38 k-points): 31 to 47 s each on 16 vCPUs (Intel Xeon), summing to 1.9 min.", "Together these used 4.9 vCPU-hours."]}}